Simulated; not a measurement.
{"fragment": "Ir(CH2CHCH2)(CO)", "formula": "IrC4H5O", "face": "IrAl(110)", "about": "Part of a network of reactions for the thermal atomic layer deposition of IrAl on itself. The slab was cut from the crystal at rev-vdW-DF2's lattice (a = 3.006 Å), and is 6.5 Å thick, with its lowest 50% of atoms held and Al and Ir outermost. In rev-vdW-DF2 it had the lowest surface energy, by only 1 to 3%, of 8 endings of 5 low-index faces that aren't polar, each in its smallest cell, at chemical potentials midway between those of the film's equilibria with its two neighbouring solids. In rev-vdW-DF2's tests of this slab with Cl, CO and an adatom, a finer k-mesh than the energies' moved an energy of adsorption by up to 0.04 eV (2.2%), a wider cell (where the site was the same) by 0.02 eV (1.0%), and more held layers by 0.08 eV (4.1%), where the percentages are of those energies' mean size.", "method": "Plane-wave PAW DFT. rev-vdW-DF2 made the structures and vibrations, from starts that learned potentials proposed, and r²SCAN+rVV10, optB88-vdW and RPBE are single points on those structures. optB88-vdW is close kin to rev-vdW-DF2, so their agreement shows little, and RPBE has no dispersion, so it binds large fragments too weakly. A star marks what is adsorbed. Each fragment is alone in its cell on a clean face, where a film that grows is crowded and rough. Energies are electronic, with no zero-point energy unless they say so. The slab is Al32Ir32, with its lowest 32 atoms held, in a cell of 1.02 nm² by 25 Å, with a dipole correction. Its k-mesh is 2×2 shifted for structures and 3×3 for energies, which are extrapolated from a Gaussian smearing of 0.2 eV. Each energy had a search for lower electronic states. rev-vdW-DF2's also tested for a magnet, and the other methods have spin only where it found one. Free molecules and solids were relaxed in rev-vdW-DF2 too, in cells and meshes of their own, and each method has one cutoff for them and the slab. Atoms count as bonded within 1.22 times the sum of their covalent radii plus 0.1 Å, and hollows of different stacking aren't told apart. Wavenumbers are with the slab held still, so by the reduced mass the stretch of a bond to one of its atoms is too low, by up to about half where that atom is much the lighter.", "search": "The learned potential PET-MAD relaxed 64 starts, which were made by docking it at random sites. It then tried 32 changes to the lowest. Another learned potential relaxed 96 more starts. DFT relaxed 5 of the proposed structures.", "known_errors": ["Against 9 binding energies of H, O and small molecules on Ru, Rh and Ir, derived from measurements, the mean absolute error was 0.33 eV (29% of the mean size) in rev-vdW-DF2, 0.49 (43%) in r²SCAN+rVV10, 0.33 (29%) in optB88-vdW and 0.29 (25%) in RPBE. In rev-vdW-DF2, all of them were too strong. RPBE's error is mostly that of NH₃ and two alkanes, which it binds too weakly or not at all. In rev-vdW-DF2, 7 differences between them of over 0.2 eV (0.61 on average) were 25% off, and 100% had the right sign. So rev-vdW-DF2 missed our pass mark (0.2 eV and 25%, with differences under 50% off and 85% right in sign). Trends between faces are barely tested. No measured case had a halogen, a precursor or a large ligand, or was on Mo or a compound.", "In all 26 whole reactions that were checked against tabulated enthalpies (of metal halides, carbonyls and RuO₄), all four methods put the way from the gaseous precursor to the film too far uphill, by a mean 1.6 to 1.9 eV a molecule (47% to 57% of the mean size). Their spread doesn't show this error, and how it's shared among the steps is unknown.", "A random 75 early fragments were searched again, about three times as hard and from another seed. In rev-vdW-DF2 that found a state over 0.1 eV lower (3% of a mean formation energy) in 6 of them, by at most 0.8 eV. The larger ones among them had had about 50 to 65 starts on PET-MAD, where later ones have 112."], "first_starts_that_became_something_else_on_PET-MAD": {"IrH(CH2CCH2)(CO)*": 1}, "formation_energy_eV": {"reaction": "Ir(solid) + 4 CH4(g) + H2O(g) → Ir(CH2CHCH2)(CO)* + 6.5 H2(g)", "rev-vdW-DF2": 3.62, "r²SCAN+rVV10": 3.98, "optB88-vdW": 3.49, "RPBE": 4.7, "range": "1.21 eV, 31% of their mean size (0.49 eV without RPBE)", "signs": "agree"}, "in_rev-vdW-DF2": {"bonded": "Ir to 2 Al and 2 Ir; C to 1 Ir", "bonds_to_the_slab_Å": {"Ir1–Al(s)": [2.42, 2.54], "Ir1–Ir(s)": [2.74, 3.02], "C10–Ir(s)": [2.03]}, "own_bonds_Å": {"Ir1–C2": 2.2, "Ir1–C5": 2.15, "C2–C5": 1.42, "Ir1–C7": 2.17, "C5–C7": 1.42, "Ir1–C10": 2.03, "C10–O11": 1.19}, "bader_charge_e": -0.86, "bader_charges_e": {"Ir1": -0.52, "C2": -0.12, "C5": -0.07, "C7": -0.09, "C10": 0.78, "O11": -1.11}, "work_function_eV": {"clean": 5.22, "with_it": 4.72}, "d_band_centre_of_the_bonded_atoms_when_clean_eV": -1.69, "largest_move_of_a_slab_atom_Å": 0.18, "wavenumbers_cm-1": "51 53 64 85 115 124 143 241 358 369 386 420 456 484 540 741 770 894 915 932 951 1004 1176 1200 1371 1448 1464 1771 3015 3031 3068 3103 3121", "poses_and_their_eV_above_it_on_the_structures_mesh": [["Ir to 2 Al and 2 Ir; C to 1 Ir", 0.0], ["Ir to 2 Al and 2 Ir; C to 1 Ir", 0.04], ["Ir to 2 Al and 2 Ir; C to 1 Ir (×3)", 0.05], ["Ir to 2 Al and 2 Ir; C to 1 Ir (×2)", 0.21], ["Ir to 2 Al and 2 Ir; C to 1 Ir (×3)", 0.29]], "structure_Å": "Ir1 0.00 0.00 1.78; C2 1.72 -0.66 2.98; H3 2.51 -1.27 2.53; H4 2.07 0.27 3.44; C5 0.53 -1.29 3.42; H6 0.36 -2.36 3.23; C7 -0.52 -0.43 3.85; H8 -1.51 -0.84 4.03; H9 -0.28 0.48 4.41; C10 -1.53 1.32 1.93; O11 -2.09 1.90 2.80; Al(s) 1.19 1.34 -0.02; Al(s) -0.74 -1.39 -0.06; Ir(s) -1.55 1.25 -0.10; Ir(s) 1.92 -1.20 -0.22"}, "run_times": ["a search for a fragment's poses with the learned potential PET-MAD (75 atoms): 250 s on 16 vCPUs (AMD EPYC).", "relaxations with a learned potential, and not DFT (75 atoms): 27 s on one shared H100.", "rev-vdW-DF2 relaxation of a slab, 6 runs (64 to 75 atoms): 18 to 727 s each on 16 vCPUs (AMD EPYC, Intel Xeon).", "rev-vdW-DF2 single point on a slab, with a search for lower electronic states, 3 runs (64 to 75 atoms): 13 to 251 s each on 16 vCPUs (AMD EPYC).", "r²SCAN+rVV10 single point on a slab, with a search for lower electronic states, 2 runs (64 to 75 atoms): 79 to 153 s each on 16 vCPUs (AMD EPYC).", "optB88-vdW single point on a slab, with a search for lower electronic states, 2 runs (64 to 75 atoms): 30 to 34 s each on 16 vCPUs (AMD EPYC).", "RPBE single point on a slab, with a search for lower electronic states, 2 runs (64 to 75 atoms): 19 to 28 s each on 16 vCPUs (AMD EPYC).", "rev-vdW-DF2 force constants of an adsorbate by finite differences in the DFT code, 2 runs (75 atoms): 287 to 468 s each on 16 vCPUs (AMD EPYC)."]}